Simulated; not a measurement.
{"formula": "InTeF", "space_group": "P2_1/m", "property": "refractive index and optical absorption", "method": {"name": "r²SCAN+rVV10 by independent particles, moved to HSE06's gap, without excitons, local fields, phonons or spin–orbit coupling", "program": "dft", "known_error": "In our tests on 54 crystals with direct gaps over 1.2 eV, it missed the refractive index measured below the gap by 3% on average, while Abbe numbers were about a quarter too high, and absorption near the edge was often only half the measured."}, "notes": ["Local fields would lower the index and the absorption most for light polarised perpendicular to its layers. In our tests on four layered semiconductors, that index less the one within the layers was 0.2 to 0.6 too high, so a large birefringence may be half the real one, and a small one many times too small or of the wrong sign. If p, d or f levels of Te form a band edge, spin–orbit coupling mixes them, which can shrink the spread between polarisations.", "The onsets share the error of HSE06's gap. In our tests on 150 semiconductors to which it gave 1 to 4 eV, HSE06 missed the measured gap by 0.3 eV on average, and was up to about 1 eV too narrow in ionic ones.", "The remaining notes are on the crystal's structure and ground state.", "The gap in r²SCAN+rVV10 is typically 20 to 30% too narrow, by our tests."], "caution": "Some of these results are doubtful; see the notes after them.", "values": {"refractive_index_at_long_wavelengths": 2.6, "electronic_permittivity": 6.75, "refractive_index_at_589_nm": 3.0, "refractive_index_at_589_nm_by_polarisation": {"at 11° from a": 2.41, "at 32° from c": 3.12, "along b": 3.38}, "birefringence_at_long_wavelengths": 0.53, "birefringence_at_589_nm": 0.967, "abbe_number": null, "onset_of_direct_absorption_at_1_per_μm_eV": 1.88, "onset_above_band_gap_eV": 0.24, "onset_of_direct_absorption_at_10_per_μm_eV": 2.7, "direct_absorption_at_589_nm_per_μm": 2.0, "efficiency_of_an_ideal_solar_cell_0.5_μm_thick_by_direct_absorption_percent": 22.0}, "structure": {"cell": {"a": 5.853, "b": 4.143, "c": 6.638, "beta": 111.78}, "sites": [["In", "2e", 0.2386, 0.25, 0.4431], ["Te", "2e", 0.6757, 0.25, 0.8186], ["F", "2e", 0.8672, 0.25, 0.3985]], "relaxed_in": "r²SCAN+rVV10", "starting_structure": "a calculated one from the Alexandria database"}, "ground_state": {"method": "r²SCAN+rVV10", "program": "dft", "energy_above_hull_meV_per_atom": 56, "magnetic_order": "none"}, "notes_on_the_results": {"notes": ["Every transition is moved up by 0.40 eV, which makes the least direct gap 1.72 eV, as in HSE06. The band gap in HSE06 is 1.64 eV, and without phonons nothing is absorbed between the two.", "The transition across r²SCAN+rVV10's least direct gap, at Γ, is allowed: its Kane energy 2|p|²/m is 1.85 eV, as a mean over polarisations.", "Some polarisation reaches 1 per μm at 1.74 eV, and at 2.72 eV all of them do, a spread of 0.98 eV. The first polarisation lies along b and the last along a, 90° apart.", "Up to 9 eV, the mean ε₂, smoothed by 0.1 eV, has peaks of 11 at 3.6 eV and 9.1 at 6.4 eV.", "Light of 589 nm lies above the direct gap, so the index there is the real part of a complex one, which we haven't tested and which can change fast with the wavelength. The mean index rises by 0.2929 from 656 to 486 nm, for an Abbe number of 6.8, which doesn't count, since the crystal absorbs at or near those wavelengths.", "Sunlight (AM1.5G) offers 24.5 mA/cm² above the band gap of 1.64 eV, of which a film 500 nm thick on a mirror, with no reflection at its front, absorbs 18.0 by direct transitions. With only the radiative loss of a perfect absorber with that gap, a film's efficiency would be 22.0%.", "Spin–orbit coupling, which is left out, narrows the least direct gap by 0.07 eV, and may move the onsets by as much.", "The remaining notes are on the crystal's structure and ground state.", "The crystal's relaxation began in space group P-1 with 6 atoms in the primitive cell, and ended within 0.03 Å of the higher symmetry of space group P2_1/m."]}, "run_times": {"this_property": ["HSE06 single point with band energies (6 atoms, 96 k-points, bands at 5 k-points): 27 s on 16 vCPUs (AMD EPYC).", "r²SCAN+rVV10 single point with independent-particle optics, 2 runs (6 atoms, 120 k-points): 21 s (1 k-point for the optics, 10 empty bands) and 5.5 min (28 empty bands, k·p interpolation between the k-points) on 4 vCPUs (AMD EPYC).", "Together these used 31 vCPU-minutes."]}}